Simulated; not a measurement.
{"formula": "Gd5Po2O10Cl3", "space_group": "C2/m", "property": "relaxed structure and formation energy", "method": {"name": "r²SCAN", "program": "our DFT code", "known_error": "On oxides and halides in our tests, it missed measured formation enthalpies by 0.07 eV per atom and volumes by 1% on average."}, "notes": ["DFT took every step of the relaxation. No distortion of lower symmetry was looked for, except any that an order of spins or orbitals brings, so the crystal may be unstable against one.", "The values with spin–orbit coupling rest on a further run, with no atom moved and the spins started along c. All the others leave it out. In our tests on six compounds, our DFT code and VASP differed by 0.01 eV per atom on average in the coupling's effect on the formation energy.", "The hull is built from a list of measured and predicted phases of these elements, in the same method. Most of those were relaxed by a learned potential and then loosely by DFT, which in a few left the potential's cell as it was.", "Without spin–orbit coupling, which lowers free atoms of Tl, Pb, Bi and Po, the cohesive energy is too high.", "The density takes Po's mass number as 209.", "A label such as Gd1 counts that element's sites, in the structure's order.", "Our list of phases has no other structure of this formula, so none was compared.", "Nearly all the compounds of Po from which the hull is built are copies of like elements' compounds, so a missing competing phase is likelier than usual.", "Polonium has no stable isotope, so this crystal is radioactive.", "Its gap is called direct or indirect in the zone of the magnetic cell, which is twice as large as the crystal's primitive cell and folds its bands.", "Without spin–orbit coupling, the gap in r²SCAN of a compound of Pb, Bi or Po can be far wider than the real one, as it is in PbTe and Bi₂Te₃.", "With spin–orbit coupling a gap in r²SCAN is usually too narrow, so it needn't be nearer the real one than the gap without.", "r²SCAN can choose the wrong magnetic order, or give one to a crystal that really has none."], "caution": "Some of these results are doubtful; see the notes after them.", "values": {"formation_energy_eV_per_atom": -2.801, "energy_above_hull_meV_per_atom": 0, "cohesive_energy_eV_per_atom": 5.64, "band_gap_eV": 3.53, "gap_is_direct": false, "least_direct_gap_eV": 3.72, "density_g_per_cm3": 6.92, "volume_Å3_per_atom": 17.64, "magnetic_order": "antiferromagnetic", "kind_of_order_is_decided_in_this_method": false, "net_moment_μB_per_formula_unit": 0.0, "formation_energy_with_spin_orbit_eV_per_atom": -2.744, "band_gap_with_spin_orbit_eV": 3.25, "dimensions_of_bonding": 3, "is_polar": false, "nearest_neighbours_Å": {"Po–O": 1.93, "Gd–O": 2.17, "Gd–Cl": 2.97}, "neighbours": {"Gd1": "8 O (4 at 2.37 and 4 at 2.56 Å) [GdO₈ cube]", "Gd2": "6 O (2 at 2.26, 2 at 2.34 and 2 at 2.55 Å) and 1 Cl at 2.97 Å", "Gd3": "5 O (1 at 2.17, 2 at 2.25 and 2 at 2.38 Å) and 3 Cl (1 at 3.03 and 2 at 3.19 Å)", "Po": "3 O (1 at 1.93 and 2 at 2.02 Å) and 2 Cl at 3.07 and 3.28 Å [2 more Cl at 3.47 Å]", "O1": "1 Po at 1.93 Å and 1 Gd at 2.17 Å", "O2": "1 Po at 2.02 Å and 3 Gd (1 at 2.38, 1 at 2.55 and 1 at 2.56 Å)", "O3": "4 Gd at 2.25 to 2.37 Å", "Cl1": "2 Gd at 3.03 Å (180° apart)", "Cl2": "3 Gd (1 at 2.97 and 2 at 3.19 Å) and 2 Po at 3.07 and 3.28 Å"}, "shortest_distances_of_other_pairs_Å": {"Gd–Gd": 3.55, "Gd–Po": 3.59}, "lowest_mixture_of_other_formulas": [{"formula": "GdOCl", "space_group": "P4/nmm", "share_of_atoms": 0.45, "formation_energy_eV_per_atom": -3.379, "structure_is_from": "the Materials Project"}, {"formula": "Gd2Po5O13", "space_group": "P-1", "share_of_atoms": 0.4, "formation_energy_eV_per_atom": -1.768, "structure_is_by_analogy": true}, {"formula": "Gd2O3", "space_group": "Ia-3", "share_of_atoms": 0.15, "formation_energy_eV_per_atom": -3.722, "structure_is_from": "the Materials Project"}], "energy_above_that_mixture_meV_per_atom": -15}, "structure": {"cell": {"a": 12.359, "b": 5.623, "c": 10.157, "beta": 91.29}, "sites": [["Gd", "2a", 0, 0, 0], ["Gd", "4i", 0.2898, 0, 0.8992], ["Gd", "4i", 0.4074, 0, 0.2215], ["Po", "4i", 0.093, 0, 0.3378], ["O", "4i", 0.2449, 0, 0.2968], ["O", "8j", 0.0606, 0.2485, 0.199], ["O", "8j", 0.1444, 0.2529, 0.9424], ["Cl", "2d", 0, 0.5, 0.5], ["Cl", "4i", 0.1549, 0, 0.6535]], "relaxed_in": "r²SCAN", "before_relaxation": {"source": "a guess, made by putting other elements into another crystal's structure, with its cell estimated from like compounds, by learned potentials and a fit to DFT's volumes", "space_group": "C2/m", "cell": {"a": 12.303, "b": 5.626, "c": 10.149, "beta": 90.34}, "sites": [["Gd", "2a", 0, 0, 0], ["Gd", "4i", 0.2903, 0, 0.8969], ["Gd", "4i", 0.4004, 0, 0.2267], ["Po", "4i", 0.087, 0, 0.3279], ["O", "4i", 0.2292, 0, 0.2784], ["O", "8j", 0.053, 0.2439, 0.2018], ["O", "8j", 0.1454, 0.2532, 0.9428], ["Cl", "2d", 0, 0.5, 0.5], ["Cl", "4i", 0.1629, 0, 0.653]]}}, "notes_on_the_results": {"notes": ["One compound that might be among its lowest competing phases, Po₆Cl₇ (structure by analogy, space group Pnnm, with 104 atoms in its primitive cell), went uncalculated, so the energy above the hull may be too low.", "Through its 8 O, Gd1 shares edges with 10 Gd and 2 Po. Through its 6 O and 1 Cl, Gd2 shares edges with 9 Gd, and corners with 4 Po. Through its 5 O and 3 Cl, Gd3 shares edges with 6 Gd and 2 Po, and corners with 3 Gd and 3 Po. Through its 3 O and 2 Cl, Po shares edges with 3 Gd and 1 Po, and corners with 7 Gd.", "The formation energy is relative to ferromagnetic hcp Gd, simple cubic Po, O₂ molecules and Cl₂ molecules.", "The magnetic order is undecided, since the lowest states are too close to rank with confidence.", "Its band edges weren't searched for again with spin–orbit coupling, so its gap with that may be too wide."]}, "run_times": {"relaxation_and_ground_state": ["Our DFT code, r²SCAN single point, 13 runs (20 atoms, spin-polarised): from 70 s to 2.7 min (both of those: 16 k-points, light settings) on 4 vCPUs (Intel Xeon), summing to 25 min.", "Our DFT code, r²SCAN single point, 25 runs (spin-polarised): from 33 s (40 atoms, 12 k-points, light settings) to 3.8 min (20 atoms, 120 k-points) on 16 vCPUs (Intel Xeon), summing to 30 min.", "Our DFT code, r²SCAN relaxation (20 atoms, 30 k-points, spin-polarised, 14 steps): 6.4 min on 16 vCPUs (Intel Xeon).", "Our DFT code, r²SCAN single point with band energies, 4 runs (40 atoms, spin-polarised): from 2.1 min (60 k-points, bands at 15 k-points) to 3.4 min (60 k-points, bands at 45 k-points) on 16 vCPUs, summing to 10 min.", "Our DFT code, r²SCAN+SOC single point with band energies (40 atoms, 12 k-points, bands at 12 k-points): 20 min on 16 vCPUs (AMD EPYC).", "Together these used 19 vCPU-hours."]}}